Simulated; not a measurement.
{"formula": "FeRh9Zn2", "space_group": "P4/mmm", "property": "plasma frequency and Fermi velocity", "method": {"name": "r²SCAN", "program": "The DFT code and BoltzTraP2 26.3.1", "known_error": "In our tests on 28 metals, its plasma frequencies missed the measured ones by 13% in the median and were mostly too high, most of all in the magnets Fe and FeSn, at 1.7 and 2.6 times the measured."}, "notes": ["BoltzTraP2 interpolated the bands from 5525 irreducible k-points. The sums over the Fermi surface are at 300 K, without spin–orbit coupling. The plasma frequency is Drude's, unscreened. All electrons are taken to have one mean free path λ, which isn't calculated. Correlations that make electrons heavier are left out.", "These are the figures of the magnetic order that is given, and can change much with that order.", "The remaining notes are on the crystal's structure and ground state.", "r²SCAN puts the magnetic metals Cr, Fe and Co too low in energy beside many of their compounds, so one that has been made can seem unstable, most of all where that element is among its competing phases.", "r²SCAN can give a metal moments that are too large, or that the real one lacks, and can choose the wrong order."], "caution": "The crystal's structure or ground state is in some doubt; see the notes after the results.", "structure": {"cell": {"a": 3.789, "c": 11.36}, "sites": [["Fe", "1a", 0, 0, 0], ["Rh", "1c", 0.5, 0.5, 0], ["Rh", "2e", 0, 0.5, 0.5], ["Rh", "2h", 0.5, 0.5, 0.3321], ["Rh", "4i", 0, 0.5, 0.1643], ["Zn", "2g", 0, 0, 0.3332]], "relaxed_in": "r²SCAN", "starting_structure": "a calculated one from the Alexandria database"}, "values": {"plasma_frequency_eV": 4.94, "rms_fermi_velocity_1e5_m_per_s": 3.56, "resistivity_times_mean_free_path_1e-16_ohm_m2": 8.29, "lowest_plasma_frequency_eV": 4.51, "highest_plasma_frequency_eV": 5.14, "resistivity_times_mean_free_path_along_best_axis_1e-16_ohm_m2": 7.67, "resistivity_times_mean_free_path_along_worst_axis_1e-16_ohm_m2": 9.9, "spin_polarisation_of_current_percent": 20}, "ground_state": {"method": "r²SCAN", "program": "dft", "energy_above_hull_meV_per_atom": 80, "magnetic_order": "ferromagnetic", "kind_of_order_is_decided_in_this_method": false}, "notes_on_the_results": {"notes": ["The plasma frequency is 5.14 eV in the ab plane and 4.51 along c, with a root mean square of 4.94.", "The resistivity times λ is 7.67 × 10⁻¹⁶ Ω m² in the ab plane and 9.90 along c, with a harmonic mean of 8.29.", "The mean plasma frequency is 3.83 eV for the majority spin and 3.12 eV for the minority spin, which add in squares. In these sums the two spins have 0.45 and 0.55 states per eV and atom, with root-mean-square velocities of 4.10 and 3.03 × 10⁵ m/s. With one relaxation time, the current's spin polarisation is 20%, in favour of the majority spin.", "The remaining notes are on the crystal's structure and ground state.", "The magnetic order is undecided, since the lowest states are too close to rank with confidence."]}, "run_times": {"this_property": ["r²SCAN single point with band energies, 30 runs (12 atoms, 1,024 k-points, spin-polarised): from 21 s (bands at 126 k-points) to 86 s (bands at 395 k-points) on 16 vCPUs, summing to 22 min.", "BoltzTraP2, band interpolation and Boltzmann transport, 5 runs (12 atoms): from 8 s (28 bands, 56 irreducible k-points) to 40 s (29 bands, 2,052 irreducible k-points) on 4 vCPUs, summing to 81 s.", "BoltzTraP2, band interpolation and Boltzmann transport (12 atoms, 29 bands, 5,525 irreducible k-points): 2.3 min on 32 vCPUs (AMD EPYC).", "Together these used 7.3 vCPU-hours."]}}